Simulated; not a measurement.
{"formula": "DyPSe3S", "space_group": "P-1", "property": "point defect", "of": {"defect": "Zr on Dy's site"}, "method": {"name": "r²SCAN+rVV10 supercell at one k-point, searched from several starting structures in PBEsol, corrected for its size, and set against HSE06's band edges", "program": "VASP 6.6.1, with our DFT code for the band edges and the permittivity, and pydefect 0.10.1 for the correction"}, "notes": ["Charges from +1 to −1 were calculated, in a supercell of 48 atoms whose images lie 11.0 Å apart. There, at one mean-value k-point, away from Γ, VASP relaxed ten defect structures with PBEsol, and then, with r²SCAN+rVV10, the best at each charge that the defect held. A relaxation stops, often at its first step in the second functional, once it is predicted to gain under 4 meV more in the first or 8 meV in the second, and that gain is counted. One that runs out of steps may have up to 50 meV left. The size correction (after Kumagai and Oba) uses a static permittivity of 5.5 to 10.9 by axis.", "Where Zr has a partly filled d or f shell, its levels are less sure, since r²SCAN misplaces such a shell.", "Only the nearest neighbours are listed, so longer bonds may be left out.", "The remaining notes are on the crystal's structure and ground state.", "Dy is calculated as trivalent, with its 4f electrons held in the core, so their moment and levels are left out. Its PAW file is pslibrary's, regenerated with an added f projector that was set by agreement with VASP.", "The gap in r²SCAN+rVV10 is typically 20 to 30% too narrow, by our tests."], "caution": "Some of these results are doubtful; see the notes after them.", "values": {"host_band_gap_eV": 2.12, "stable_charges": null, "transition_levels": [{"charges": "+1/0", "above_valence_band_eV": null, "below_conduction_band_eV": null}], "formation_energy_with_fermi_level_at_valence_band_top_eV": {"+1": -0.48, "0": null}, "formation_energy_with_fermi_level_in_mid_gap_eV": null, "growth_for_these_energies": {"favours_the_defect": "most", "chemical_potentials_from_elements_at_0_K_eV": {"Zr": -4.54, "Dy": -5.33}, "in_equilibrium_with": ["the phases into which the crystal would decompose, in its place", "solid DyPSe₄ from OQMD", "solid PSe from the Materials Project", "solid ZrSe₃ from the Materials Project"]}, "unpaired_electrons_outside_4f_shells": {"+1": 0, "0": 1}}, "structure": {"cell": {"a": 6.641, "b": 6.8, "c": 7.163, "alpha": 84.93, "beta": 88.43, "gamma": 80.18}, "sites": [["Dy", "2i", 0.2116, 0.1968, 0.0656], ["P", "2i", 0.3076, 0.7705, 0.7989], ["Se", "2i", 0.0737, 0.0423, 0.7344], ["Se", "2i", 0.1222, 0.5321, 0.7683], ["Se", "2i", 0.4267, 0.2612, 0.3841], ["S", "2i", 0.3951, 0.7777, 0.073]], "relaxed_in": "r²SCAN+rVV10", "starting_structure": "a calculated one from the Open Quantum Materials Database"}, "ground_state": {"method": "r²SCAN+rVV10", "program": "our DFT code", "energy_above_hull_meV_per_atom": 12, "magnetic_order_without_4f_moments": "none"}, "notes_on_the_results": {"notes": ["Aligned by the mean electrostatic potential, HSE06's valence-band top lies 0.29 eV below r²SCAN+rVV10's, and its conduction-band bottom 0.27 eV above r²SCAN+rVV10's, whose gap is 1.57 eV with the supercell's settings. The 4f electrons of Dy are held in the core, so any band edge, level or trapping that they would bring is left out. Unless it is said below, a deep level stays put while those edges move, so its depth changes by that edge's shift.", "At a charge of +1, it has 5 Se at 2.68 to 2.82 Å, 2 S at 2.69 to 2.78 Å and 1 P at 3.37 Å, where Dy had 2 S at 2.80 to 2.90 Å, 5 Se at 2.83 to 2.97 Å and 1 P at 3.41 Å. At a charge of −1, it has 5 Se at 2.67 to 2.86 Å, 2 S at 2.70 to 2.75 Å and 1 P at 3.40 Å, where Dy had 2 S at 2.80 to 2.90 Å, 5 Se at 2.83 to 2.97 Å and 1 P at 3.41 Å. At a charge of 0 the defect has the localised electron. 44% of its orbital is on one Zr. The Zr's 5 bonds to Se, of 2.68 to 2.82 Å, change by between −0.06 and +0.04 Å, and its 2 bonds to S, of 2.69 to 2.78 Å, hardly change.", "These energies put the crystal 12 meV per atom above its competing phases of other formulas, which is within the functional's error, so it is taken as level with them, which narrows the chemical potentials' range or fixes them.", "The following capture's numbers are only for information, and aren't settled, since the energy of one of its two charges isn't. At a charge of 0 the defect can capture a hole from the valence-band top, which frees 1.34 eV. The atoms then move, by 1.6 amu^½ Å in mass-weighted distance, and give 0.18 eV to phonons, so the emission peaks at 1.16 eV. Of that relaxation, 0.09 eV is the correction for the cell's size, mostly for the ions' polarisation beyond it. The motion and its forces are only those within the cell. By the forces that set off that motion, the phonons' mean energy is 27 meV, and so the Huang–Rhys factor is 6.5. That makes the band 0.16 eV wide at half its height in the cold, and 0.23 eV at 300 K. The two states' parabolas cross 1.9 eV up, which is the classical barrier to capture without light. Any error in HSE06's gap passes into these energies.", "At a charge of 0 the electron is loosely trapped. In our tests such ones came out up to 1.1 eV deeper than in HSE06, so that charge's energy and levels aren't settled. The energy at a charge of −1 turns on whether one of its orbitals shifts with a band edge from r²SCAN to HSE06, so neither that nor its levels are settled. That charge may be the lowest in mid-gap, so the energy there isn't settled. Whether a charge more negative than 0 is stable isn't known, since that turns on an energy that this method can't give.", "These numbers aren't settled, and are only for information. The charges that came out stable are +1, 0 and −1. With the Fermi level at the valence-band top, the formation energy came out at 0.86 eV at a charge of 0 and 2.88 eV at −1. A localised carrier's energy is from an orbital of the distorted cell without it, and moves with its band edge from r²SCAN to HSE06. Counted from the valence-band top, the runs put the level (+1/0) at 1.34 eV and the level (0/−1) at 2.02 eV. In mid-gap the formation energy came out at 0.58 eV.", "With the Fermi level less than 0.48 eV above the valence-band top its energy is below zero, so it would form until it had pushed the Fermi level back."], "on_the_method": {"known_error": "Twenty donors' levels were 0.15 eV from measured ones on average, but the seven deeper than 0.1 eV were 0.4 off and the worst 1.4; formation energies were 0.5 eV off for Schottky and Frenkel pairs, nearly all in halides, and a like calculation of neutral oxygen vacancies was 0.8 eV off."}}, "run_times": {"this_property": ["Our DFT code, r²SCAN single point (12 atoms, 36 k-points): 14 s on 4 vCPUs (Intel Xeon).", "Our DFT code, r²SCAN single point (12 atoms, 140 k-points): 19 s on 16 vCPUs (Intel Xeon).", "Our DFT code, r²SCAN single point with band energies, 2 runs (12 atoms, 36 k-points): 10 s (bands at 66 k-points) and 12 s (bands at 126 k-points) on 16 vCPUs (AMD EPYC).", "Our DFT code, r²SCAN single point with band energies, 2 runs (12 atoms): 24 s (36 k-points, bands at 15 k-points) and 33 s (60 k-points, bands at 4 k-points) on 4 vCPUs (Intel Xeon).", "Our DFT code, HSE06 single point with band energies (12 atoms, 36 k-points, bands at 5 k-points): 3.9 min on 16 vCPUs (AMD EPYC).", "Our DFT code, r²SCAN DFPT Γ-point phonons, permittivity and Born charges with their ground state (12 atoms, 48 k-points, 576-point k-mesh for the field's response in a reduced basis): 11 min on 16 vCPUs (AMD EPYC).", "pydefect, finite-size charge corrections, 19 runs: 4 to 7 s each on 4 vCPUs (AMD EPYC), summing to 83 s.", "Its runs, timed or not, include those on the perfect crystal, and any on an element, but not those behind its hull of competing phases."]}}